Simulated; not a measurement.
{"formula": "Sc2Nb3Si4", "space_group": "P2_1/c", "property": "Bader charges", "method": {"name": "r²SCAN, with Bader's analysis of the density", "program": "our DFT code", "known_error": "In our tests on over 100 crystals, our DFT code's and VASP's mean charges of an element differed by 0.01 e in the median, and by about 0.3 e at most, in perchlorates, where our DFT code's match a calculation with all the electrons."}, "notes": ["Sites are numbered by element in the order of the structure's list, and are given only where an element's atoms differ by 0.05 e or more.", "A Bader charge is not an oxidation state: in a salt it's usually smaller, and in an alloy it also counts how the atoms share the space.", "Our own script averages the atoms' charges, and gives any maximum of the density on a bond between two like atoms of a non-metal or metalloid to those atoms.", "Electrons between the atoms, as in an electride, count as an atom's unless the density has a maximum there."], "structure": {"cell": {"a": 6.888, "b": 6.898, "c": 6.72, "beta": 108.8}, "sites": [["Sc", "4e", 0.3114, 0.1716, 0.4353], ["Nb", "2a", 0, 0, 0], ["Nb", "4e", 0.2465, 0.6801, 0.2536], ["Si", "4e", 0.0134, 0.1258, 0.6288], ["Si", "4e", 0.4208, 0.5304, 0.6383]], "relaxed_in": "r²SCAN", "starting_structure": "a calculated one from the Alexandria database"}, "values": {"mean_charges_e": {"Sc": 1.52, "Nb": 0.75, "Si": -1.32}, "charges_of_unlike_sites_e": {"Si1": -1.27, "Si2": -1.37}, "mean_basin_volumes_Å3": {"Sc": 11.2, "Nb": 15.7, "Si": 20.4}}, "ground_state": {"method": "r²SCAN", "program": "our DFT code", "energy_above_hull_meV_per_atom": 0, "magnetic_order": "none"}, "run_times": {"this_property": ["Our DFT code, r²SCAN single point with Bader charges (18 atoms, 280 k-points): 24 s on 16 vCPUs (AMD EPYC)."]}}